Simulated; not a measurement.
{"formula": "Sr2FeTaO6", "space_group": "Fm-3m", "property": "effective masses", "method": {"name": "r²SCAN+U without spin–orbit coupling or phonons, as the bare bands' conductivity masses, averaged over each edge's carriers at 300 K", "program": "The DFT code and BoltzTraP2 26.3.1", "known_error": "We have no test on magnets, whose masses depend strongly on the functional and the U."}, "notes": ["The distance to the next band is the least at one k-point, among the states within 0.1 eV of the edge.", "The masses are averaged over magnetic domains.", "Spin–orbit coupling on its heavy atoms can change the masses markedly.", "The moments are held in their order, which a real crystal may have lost at 300 K. Another order, even of nearly the same energy, can halve or double a heavy mass.", "These masses can depend strongly on the U, and with the same U two codes differed by a quarter in one of our tests. Real carriers in such a crystal may hop as small polarons, which are left out.", "The remaining notes are on the crystal's structure and ground state.", "In our tests on oxides, the gap in r²SCAN with a U missed measured ones by 0.5 eV on average, and was about as often too wide as too narrow.", "r²SCAN+U can choose the wrong magnetic order, or give one to a crystal that really has none."], "caution": "The crystal's structure or ground state is in some doubt; see the notes after the results.", "values": {"electron_mass_mₑ": 2.6, "electron_density_of_states_mass_mₑ": 5.2, "effective_density_of_conduction_states_at_300_K_per_cm3": 3e+20, "distance_to_the_next_conduction_band_of_its_spin_eV": 0.0, "hole_mass_mₑ": 1.1, "hole_density_of_states_mass_mₑ": 2.9, "effective_density_of_valence_states_at_300_K_per_cm3": 1.2e+20, "distance_to_the_next_valence_band_of_its_spin_eV": 0.0}, "structure": {"cell": {"a": 7.959}, "sites": [["Sr", "8c", 0.25, 0.25, 0.25], ["Fe", "4a", 0, 0, 0], ["Ta", "4b", 0.5, 0.5, 0.5], ["O", "24e", 0.252, 0, 0]], "relaxed_in": "r²SCAN+U (U = 2.5 eV on Fe)", "starting_structure": "a calculated one from the Materials Project"}, "ground_state": {"method": "r²SCAN+U", "program": "dft", "energy_above_hull_meV_per_atom": 7, "magnetic_order": "antiferromagnetic"}, "notes_on_the_results": {"notes": ["Two bands of one spin meet at the valence top, to within 5 meV.", "The magnetic cell is twice as large as the crystal's primitive cell. That folds the bands, so the next band can be the same one, brought from another wavevector.", "The remaining notes are on the crystal's structure and ground state.", "The crystal lies 7 meV per atom above another structure of this formula, one from the Materials Project in space group P2_1/c."]}, "run_times": {"this_property": ["r²SCAN+U single point with band energies, 7 runs (20 atoms, 196 k-points, spin-polarised): from 13 s (bands at 1 k-point) to 82 s (bands at 320 k-points) on 16 vCPUs (AMD EPYC), summing to 5.4 min.", "BoltzTraP2, band interpolation and Boltzmann transport (20 atoms, 18 bands, 502 irreducible k-points): 34 s on 4 vCPUs (AMD EPYC).", "Together these used 89 vCPU-minutes."]}}